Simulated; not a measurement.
{"formula": "NaBi(SeO4)2", "space_group": "C2/m", "property": "relaxed structure and formation energy", "method": {"name": "r²SCAN", "program": "dft", "known_error": "On oxides and halides in our tests, it missed measured formation enthalpies by 0.07 eV per atom and volumes by 1% on average. Its competing phases and elements may have used any of our builds. Put on one zero, their energies agreed within 0.13 meV per atom in nine of ten, but about one magnetic run in fifty ended in another state."}, "notes": ["A learned potential took the relaxation's first steps, and DFT finished it. No distortion of lower symmetry was looked for, except any that an order of spins or orbitals brings, so the crystal may be unstable against one.", "The values with spin–orbit coupling rest on a further run, with no atom moved. All the others leave it out. In our tests on four compounds of Pb, formation energies lay 0.12 eV per atom below measured enthalpies on average without the coupling, and 0.03 below with it.", "The hull is built from a list of measured and predicted phases of these elements, in the same method. Most of those were relaxed by a learned potential and then loosely by DFT, which in a few left the potential's cell as it was.", "Without spin–orbit coupling, which lowers free atoms of Tl, Pb, Bi and Po, the cohesive energy is too high.", "A label such as O1 counts that element's sites, in the structure's order.", "Through its 6 O, Na shares edges with 2 Bi, and corners with 6 Se. Through its 6 O, Bi shares edges with 2 Na, and corners with 6 Se. Through its 4 O, Se shares corners with 3 Na and 3 Bi.", "The formation energy is relative to bcc Na, rhombohedral Bi, trigonal Se and O₂ molecules.", "With spin–orbit coupling a gap in r²SCAN is usually too narrow, so it needn't be nearer the real one than the gap without."], "structure": {"cell": {"a": 8.613, "b": 5.729, "c": 7.567, "beta": 90.36}, "sites": [["Na", "2a", 0, 0, 0], ["Bi", "2c", 0, 0, 0.5], ["Se", "4i", 0.364, 0, 0.2518], ["O", "4i", 0.26, 0, 0.0754], ["O", "4i", 0.2669, 0, 0.4408], ["O", "8j", 0.0232, 0.2636, 0.7413]], "relaxed_in": "r²SCAN", "before_relaxation": {"source": "a calculated one, made by putting other elements into a structure from the Materials Project or the Crystallography Open Database and relaxing it with the learned potential PET-OMat", "space_group": "C2/m", "cell": {"a": 8.951, "b": 5.813, "c": 7.724, "beta": 90.88}, "sites": [["Na", "2a", 0, 0, 0], ["Bi", "2c", 0, 0, 0.5], ["Se", "4i", 0.3548, 0, 0.2565], ["O", "4i", 0.2547, 0, 0.0783], ["O", "4i", 0.2574, 0, 0.4421], ["O", "8j", 0.0333, 0.2639, 0.7351]]}}, "values": {"formation_energy_eV_per_atom": -1.064, "energy_above_hull_meV_per_atom": 23, "cohesive_energy_eV_per_atom": 3.66, "band_gap_eV": 3.69, "gap_is_direct": false, "least_direct_gap_eV": 3.95, "density_g_per_cm3": 4.61, "volume_Å3_per_atom": 15.56, "magnetic_order": "none", "formation_energy_with_spin_orbit_eV_per_atom": -1.015, "band_gap_with_spin_orbit_eV": 3.19, "least_direct_gap_with_spin_orbit_eV": 3.46, "dimensions_of_bonding": 3, "is_polar": false, "nearest_neighbours_Å": {"Se–O": 1.6, "Na–O": 2.31, "Bi–O": 2.34}, "neighbours": {"Na": "6 O (2 at 2.31 and 4 at 2.48 Å) [NaO₆ octahedron, angles 75 to 105°]", "Bi": "6 O (2 at 2.34 and 4 at 2.38 Å) [BiO₆ octahedron, angles 79 to 101°]", "Se": "4 O (1 at 1.60, 1 at 1.66 and 2 at 1.67 Å) [SeO₄ tetrahedron, angles 106 to 116°]", "O1": "1 Se at 1.60 Å and 1 Na at 2.31 Å", "O2": "1 Se at 1.66 Å and 1 Bi at 2.34 Å (Se–O–Bi 132°)", "O3": "1 Se at 1.67 Å, 1 Bi at 2.38 Å and 1 Na at 2.48 Å"}, "shortest_distances_of_other_pairs_Å": {"Na–Bi": 3.78}, "lowest_mixture_of_other_formulas": [{"formula": "NaBi(SeO3)(SeO4)", "space_group": "P2_1/c", "share_of_atoms": 0.917, "formation_energy_eV_per_atom": -1.167, "structure_is_by_analogy": true}, {"formula": "O2", "space_group": "C2/m", "share_of_atoms": 0.083, "formation_energy_eV_per_atom": -0.028, "structure_is_from": "the Materials Project"}], "energy_above_that_mixture_meV_per_atom": 9}, "notes_on_the_results": {"notes": ["The crystal lies 23 meV per atom above another structure of this formula, one from OQMD in space group I-4. That structure has a formation energy of −1.087 eV per atom and 12.6 Å³ per atom, and is listed with 12 atoms in its primitive cell. On its own mesh of k-points, that structure's gap is 3.9 eV in r²SCAN.", "No moments survive from a start with parallel spins.", "The band gap is indirect, from a point near k = (0.03, 0.42, −0.1) to the zone-boundary point k = (0, 0, 0.5). The least direct gap lies at the zone-boundary point k = (0, 0, 0.5). Here k is in the reciprocal axes of the conventional cell.", "Without spin–orbit coupling, a wide gap in r²SCAN of an oxide of Bi is typically within about 10% of the measured edge of absorption."]}, "run_times": {"relaxation_and_ground_state": ["r²SCAN single point, 3 runs (12 atoms): from 10 s (45 k-points) to 22 s (196 k-points) on 4 vCPUs (Intel Xeon), summing to 52 s.", "r²SCAN relaxation (12 atoms, 48 k-points, 7 steps): 27 s on 4 vCPUs (Intel Xeon).", "r²SCAN single point with band energies (12 atoms, 48 k-points, bands at 104 k-points): 9 s on 16 vCPUs (Intel Xeon).", "r²SCAN single point with band energies, 2 runs (12 atoms, 48 k-points): 21 s (bands at 34 k-points) and 22 s (bands at 50 k-points) on 4 vCPUs (Intel Xeon).", "r²SCAN+SOC single point with band energies, 2 runs (12 atoms, 45 k-points): 7 s (bands at 13 k-points) and 13 s (with a search for the band edges over many further k-points) on 16 vCPUs (AMD EPYC).", "Together these used 16 vCPU-minutes."]}}